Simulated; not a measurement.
{"series": "Knocking the modifier's own atom off bare TiN(100), along the normal (6 in the cell, or 8.4 per nm²)", "what_changes": "the modifier, and with it the site", "about": "These values are gathered from the members' own records, and the series may have further members that aren't given here. A pair of members is compared in the methods that have both. The methods disagree on it if two put it in opposite orders, each by more than any stated margin, and it's otherwise too close to tell if one is within that margin. Signs are counted likewise. A percentage is null where the mean size is within the margin. Agreement between methods doesn't show that they're right.", "quantities": [{"quantity": "the least kick that takes it off, in eV", "methods_and_checks": ["Molecular dynamics in r²SCAN in VASP, on few k-points, with each threshold found to within 3%. Where surfaces are compared, each has one site, chosen for its few bonds to the host, and beside a foreign atom if any is. It needn't be the easiest site. A group's atoms all get the same velocity, and the threshold for a recoil of just one of them could be quite different. A sample was searched again in other functionals. Three thresholds in r²SCAN were checked against electron-beam damage. A threshold's largest part is the energy to free an atom, which was checked by 24 elements' cohesive energies, without zero-point or spin–orbit terms. In r²SCAN those are a mean of 0.36 eV (6%) off, and the differences between elements 0.51 eV (25%), of which 94% have the right sign. The three thresholds meet the marks that were set beforehand, and those differences miss theirs, of 20%. Neither check has a surface of this sort, so it's unchecked."], "members": [{"member": "added Cl: Cl from atom 68, with 1 bond to Ti", "r²SCAN": 3.65}, {"member": "added F: F from atom 53, with 1 bond to Ti", "r²SCAN": 6.32}, {"member": "added O: O from atom 65, with 2 bonds to Ti", "r²SCAN": 10.5}]}, {"quantity": "the frozen removal energy, in eV", "methods_and_checks": ["In VASP, on few k-points. The energy to take the kicked atoms far away with every atom frozen, theirs and the slab's, as single points on the r²SCAN structure. The slab and the free atoms are each neutral, and each the lowest that a few starting spins led to. The other methods start from r²SCAN's electronic states, and only rVV10 has long-range dispersion. Nothing relaxes, so it's more than a desorption energy. It can't be measured."], "members": [{"member": "added Cl: Cl from atom 68, with 1 bond to Ti", "r²SCAN": 3.58, "r²SCAN+rVV10": 3.79, "PBEsol": 3.75, "RPBE": 2.96}, {"member": "added F: F from atom 53, with 1 bond to Ti", "r²SCAN": 5.78, "r²SCAN+rVV10": 5.86, "PBEsol": 6.04, "RPBE": 5.44}, {"member": "added O: O from atom 65, with 2 bonds to Ti", "r²SCAN": 8.74, "r²SCAN+rVV10": 8.81, "PBEsol": 9.04, "RPBE": 8.14}], "agreement": {"margin": 0.1, "all methods": {"on_each_member's_sign": {"agree": 3, "disagree": 0}, "on_each_pair's_order": {"agree": 3, "disagree": 0}}, "r²SCAN+rVV10 against r²SCAN": {"on_each_member's_sign": {"agree": 3, "disagree": 0}, "on_each_pair's_order": {"agree": 3, "disagree": 0}, "mean_difference": 0.12, "mean_absolute_difference_as_percent_of_the_mean_size": 2.0, "mean_absolute_difference_in_changes_between_members_as_percent_of_their_mean_size": 2.7}, "PBEsol against r²SCAN": {"on_each_member's_sign": {"agree": 3, "disagree": 0}, "on_each_pair's_order": {"agree": 3, "disagree": 0}, "mean_difference": 0.243, "mean_absolute_difference_as_percent_of_the_mean_size": 4.0, "mean_absolute_difference_in_changes_between_members_as_percent_of_their_mean_size": 2.5}, "RPBE against r²SCAN": {"on_each_member's_sign": {"agree": 3, "disagree": 0}, "on_each_pair's_order": {"agree": 3, "disagree": 0}, "mean_difference": -0.52, "mean_absolute_difference_as_percent_of_the_mean_size": 8.6, "mean_absolute_difference_in_changes_between_members_as_percent_of_their_mean_size": 5.4}}}]}